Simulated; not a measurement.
{"formula": "Ba2Au3In4Ge", "space_group": "P-4m2", "property": "Bader charges", "method": {"name": "r²SCAN, with Bader's analysis of the density", "program": "our DFT code", "known_error": "In our tests on over 100 crystals, our DFT code's and VASP's mean charges of an element differed by 0.01 e in the median, and by about 0.3 e at most, in perchlorates, where our DFT code's match a calculation with all the electrons."}, "notes": ["Sites are numbered by element in the order of the structure's list, and are given only where an element's atoms differ by 0.05 e or more.", "A Bader charge is not an oxidation state: in a salt it's usually smaller, and in an alloy it also counts how the atoms share the space.", "Our own script averages the atoms' charges, and gives any maximum of the density on a bond between two like atoms of a non-metal or metalloid to those atoms.", "Electrons between the atoms, as in an electride, count as an atom's unless the density has a maximum there.", "The values leave out spin–orbit coupling."], "values": {"mean_charges_e": {"Ba": 1.31, "Au": -1.11, "In": 0.32, "Ge": -0.57}, "charges_of_unlike_sites_e": {"Au1": -0.97, "Au2": -1.18, "In1": 0.35, "In2": 0.35, "In3": 0.29}, "mean_basin_volumes_Å3": {"Ba": 27.7, "Au": 29.9, "In": 23.2, "Ge": 25.9}}, "structure": {"cell": {"a": 4.848, "c": 11.23}, "sites": [["Ba", "2g", 0, 0.5, 0.2435], ["Au", "1a", 0, 0, 0], ["Au", "2g", 0, 0.5, 0.6283], ["In", "1c", 0.5, 0.5, 0.5], ["In", "1d", 0, 0, 0.5], ["In", "2g", 0, 0.5, 0.8726], ["Ge", "1b", 0.5, 0.5, 0]], "relaxed_in": "r²SCAN", "starting_structure": "a calculated one from the Alexandria database"}, "ground_state": {"method": "r²SCAN", "program": "our DFT code", "energy_above_hull_meV_per_atom": 29, "magnetic_order": "none"}, "run_times": {"this_property": ["Our DFT code, r²SCAN single point with Bader charges (10 atoms, 384 k-points): 43 s on 4 vCPUs (AMD EPYC)."]}}